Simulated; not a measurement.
{"formula": "SiSeS", "space_group": "C2/m", "property": "point defect", "of": {"defect": "Al on Si's site"}, "method": {"name": "r²SCAN+rVV10 supercell at one k-point, searched from several starting structures in PBEsol, corrected for its size, and set against HSE06's band edges", "program": "VASP 6.6.1, with our DFT code for the band edges and the permittivity, and pydefect 0.10.1 for the correction", "known_error": "Twenty-four acceptors' levels were 0.26 eV from measured ones on average, and mostly too deep, and localised holes were up to 0.8 eV too deep; formation energies were 0.5 eV off for Schottky and Frenkel pairs, nearly all in halides, and a like calculation of neutral oxygen vacancies was 0.8 eV off."}, "notes": ["Charges from +1 to −1 were calculated, in a supercell of 48 atoms whose images lie 11.4 Å apart. There, at one mean-value k-point, away from Γ, VASP relaxed eight defect structures with PBEsol, and then, with r²SCAN+rVV10, the best at each charge that the defect held. A relaxation stops, often at its first step in the second functional, once it is predicted to gain under 4 meV more in the first or 8 meV in the second, and that gain is counted. One that runs out of steps may have up to 50 meV left. The size correction (after Kumagai and Oba) uses a static permittivity of 3.7 to 8.4 by axis.", "The remaining notes are on the crystal's structure and ground state.", "The gap in r²SCAN+rVV10 is typically 20 to 30% too narrow, by our tests."], "caution": "Some of these results are doubtful; see the notes after them.", "structure": {"cell": {"a": 11.296, "b": 5.684, "c": 5.688, "beta": 120.38}, "sites": [["Si", "4g", 0, 0.2439, 0], ["Se", "4i", 0.3734, 0, 0.6543], ["S", "4i", 0.1137, 0, 0.9046]], "relaxed_in": "r²SCAN+rVV10", "starting_structure": "a calculated one from the Open Quantum Materials Database"}, "values": {"host_band_gap_eV": 3.14, "stable_charges": [0, -1], "further_charges_may_be_stable": true, "transition_levels": [{"charges": "0/-1", "above_valence_band_eV": 1.04, "below_conduction_band_eV": 2.1, "kind": "hole localised at the defect"}], "formation_energy_with_fermi_level_at_valence_band_top_eV": {"0": 0.82, "-1": 1.87}, "formation_energy_with_fermi_level_in_mid_gap_eV": 0.3, "growth_for_these_energies": {"favours_the_defect": "most", "chemical_potentials_from_elements_at_0_K_eV": {"Al": -2.59, "Si": -1.51}, "in_equilibrium_with": ["the phases into which the crystal would decompose, in its place", "elemental Se", "solid SiS₂ from the Materials Project", "solid SiSe₂ (structure by analogy)", "solid Al₂S₃ from the Materials Project"]}, "unpaired_electrons": {"0": 1, "-1": 0}}, "ground_state": {"method": "r²SCAN+rVV10", "program": "our DFT code", "energy_above_hull_meV_per_atom": 15, "magnetic_order": "none"}, "notes_on_the_results": {"notes": ["Aligned by the mean electrostatic potential, HSE06's valence-band top lies 0.38 eV below r²SCAN+rVV10's, and its conduction-band bottom 0.28 eV above r²SCAN+rVV10's, whose gap is 2.49 eV with the supercell's settings. Unless it is said below, a deep level stays put while those edges move, so its depth changes by that edge's shift.", "At the level (0/−1) the hole is localised on a single Se (one with 1 Al and 1 Si neighbours). Its energy is taken from the orbital that it empties, in the distorted cell with that orbital filled, since r²SCAN would spread it out, and moves with the valence-band top from r²SCAN to HSE06. In our tests holes that spread this far over their neighbours came out 0.2 to 0.3 eV too deep in a cell of the usual size. It isn't known whether the defect can turn positive, since no starting structure put a second hole into the first one's distortion.", "At a charge of −1, it has 2 S at 2.25 Å and 2 Se at 2.38 Å, where Si had 2 S at 2.14 Å and 2 Se at 2.28 Å. At a charge of 0 the defect has the localised hole. 43% of its orbital is on one Se, with 23% in all on two more Se, up to 6.6 Å away. The first Se's bond to Si, of 2.25 Å, lengthens by 0.02 Å, and its bond to Al, of 2.38 Å, lengthens by 0.03 Å.", "These energies put the crystal 15 meV per atom above its competing phases of other formulas, which is within the functional's error, so it is taken as level with them, which narrows the chemical potentials' range or fixes them.", "The following capture's numbers are only for information, and aren't settled, since the carrier is loosely trapped, and in GaN such a one's emission came out 0.8 eV too low. At a charge of 0 the defect can capture an electron from the conduction-band bottom, which frees 2.10 eV. The atoms then move, by 2.3 amu^½ Å in mass-weighted distance, and give 0.16 eV to phonons, so the emission peaks at 1.94 eV. Of that relaxation, 0.08 eV is the correction for the cell's size, mostly for the ions' polarisation beyond it. The motion and its forces are only those within the cell. By the forces that set off that motion, the phonons' mean energy is 43 meV, and so the Huang–Rhys factor is 3.7. That makes the band 0.20 eV wide at half its height in the cold, and 0.24 eV at 300 K. The two states' parabolas cross 5.9 eV up, which is the classical barrier to capture without light. Any error in HSE06's gap passes into these energies.", "With the Fermi level less than 1.28 eV below the conduction-band bottom its energy is below zero, so it would form until it had pushed the Fermi level back.", "Only the nearest neighbours are listed, so longer bonds may be left out. HSE06 often makes so wide a gap too narrow, by a few tenths of an eV or, in the widest, by over 2 eV, so levels may lie further from one edge or both than is given, and one just inside the true gap may be missed. The edges' error also passes into the formation energies of charged states, and of those with a shallow or localised carrier."]}, "run_times": {"this_property": ["Our DFT code, r²SCAN single point, 2 runs (6 atoms): 7 s (60 k-points) and 10 s (245 k-points) on 4 vCPUs (AMD EPYC).", "Our DFT code, r²SCAN single point with band energies, 4 runs (6 atoms): from 6 s (60 k-points, bands at 15 k-points) to 10 s (60 k-points, bands at 118 k-points) on 4 vCPUs (AMD EPYC), summing to 30 s.", "Our DFT code, HSE06 single point with band energies, 2 runs (6 atoms, 60 k-points): 33 s (bands at 3 k-points) and 37 s (bands at 1 k-point) on 16 vCPUs (AMD EPYC).", "Our DFT code, r²SCAN DFPT Γ-point phonons, permittivity and Born charges with their ground state (6 atoms, 120 k-points, further k-points of its own for the field's response): 21 s on 16 vCPUs (AMD EPYC).", "pydefect, finite-size charge corrections, 15 runs: 2 to 3 s each on 4 vCPUs (AMD EPYC), summing to 39 s.", "Its runs, timed or not, include those on the perfect crystal, and any on an element, but not those behind its hull of competing phases."]}}